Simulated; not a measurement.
{"formula": "MnRuRhAl", "space_group": "F-43m", "property": "magnetic ground state among collinear orders", "method": {"name": "r²SCAN", "program": "dft", "known_error": "On metals of V to Ni other than oxides and halides in our tests, it told rightly whether a magnet has a net moment or is an antiferromagnet in 82 of 96, made strong magnets' net moments 14% too large on average, and gave moments to 13 of 22 that have no magnetic order. Its competing phases and elements may have used any of our builds. Put on one zero, their energies agreed within 0.13 meV per atom in nine of ten, but about one magnetic run in fifty ended in another state."}, "notes": ["The moments are spins alone, and a site's is that within a sphere whose radius is about 0.4 of its atom's shortest bond.", "Plain r²SCAN's moments in the antiferromagnetic metals that we tested were about right where the measured ones are large, but 1 to 2 μB too high where those are about 2 μB or less. Plain r²SCAN also gives moments, small or large, to many metals that have no magnetic order."], "caution": "Some of these results are doubtful; see the notes after them.", "values": {"magnetic_order": "antiferromagnetic", "kind_of_order_is_decided_in_this_method": true, "net_moment_μB_per_formula_unit": 0.0, "site_moments_μB": {"Mn": [3.53, -3.53], "Rh": [0.19, -0.19]}, "list_of_orders": [{"order": "the ground state's order (spins opposed in half of the Mn–Mn pairs at 4.23 Å and all at 5.98 Å)", "energy_meV_per_magnetic_atom": -139}, {"order": "spins opposed in 2/3 of the Mn–Mn pairs at 4.23 Å and 1/3 at 5.98 Å", "energy_meV_per_magnetic_atom": -12.1}, {"order": "parallel spins", "energy_meV_per_magnetic_atom": 0}, {"order": "spins opposed in 2/3 of the Mn–Mn pairs at 4.23 Å and none at 5.98 Å", "energy_meV_per_magnetic_atom": 25}]}, "structure": {"cell": {"a": 5.982}, "sites": [["Mn", "4a", 0, 0, 0], ["Ru", "4c", 0.25, 0.25, 0.25], ["Rh", "4d", 0.75, 0.75, 0.75], ["Al", "4b", 0.5, 0.5, 0.5]], "relaxed_in": "r²SCAN", "starting_structure": "a calculated one from the Alexandria database"}, "ground_state": {"method": "r²SCAN", "program": "dft", "energy_above_hull_meV_per_atom": 8}, "notes_on_the_results": {"notes": ["By their coarse meshes of k-points, the list's energies can be several meV off.", "Spins are opposed in half of the Mn–Mn pairs at 4.23 Å and in all at 5.98 Å. The spins form alternating (111) layers, 3.5 Å apart.", "This is the lowest state found from four collinear starts. The list's distances and energies, per Mn, are from rougher runs with fewer k-points, on the structure relaxed from parallel spins. With the two compared states relaxed and with the full k-points, this state lies 142 meV per Mn below parallel spins.", "In its magnetic order, a distortion shifts atoms by up to 0.01 Å, which is averaged out in the structure that is given."]}}